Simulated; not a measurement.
{"formula": "Ni(SO4)2", "space_group": "R3", "property": "Bader charges", "method": {"name": "r²SCAN+U (U = 2.4 eV on Ni), with Bader's analysis of the density", "program": "our DFT code", "known_error": "In our tests on over 100 crystals, our DFT code's and VASP's mean charges of an element differed by 0.01 e in the median, and by about 0.3 e at most, in perchlorates, where our DFT code's match a calculation with all the electrons."}, "notes": ["Sites are numbered by element in the order of the structure's list, and are given only where an element's atoms differ by 0.05 e or more.", "A Bader charge is not an oxidation state: in a salt it's usually smaller, and in an alloy it also counts how the atoms share the space.", "Our own script averages the atoms' charges, and gives any maximum of the density on a bond between two like atoms of a non-metal or metalloid to those atoms.", "The remaining notes are on the crystal's structure and ground state.", "In our tests on oxides, the gap in r²SCAN with a U missed measured ones by 0.5 eV on average, and was about as often too wide as too narrow.", "r²SCAN+U can choose the wrong magnetic order, or give one to a crystal that really has none."], "values": {"mean_charges_e": {"Ni": 1.53, "S": 4.11, "O": -1.22}, "charges_of_unlike_sites_e": {"O1": -1.39, "O2": -1.35, "O3": -1.36, "O4": -0.96, "O5": -1.2, "O6": -1.17, "O7": -0.99, "O8": -1.33}, "mean_basin_volumes_Å3": {"Ni": 8.6, "S": 3.6, "O": 16.2}}, "structure": {"cell": {"a": 8.414, "c": 22.317}, "sites": [["Ni", "3a", 0, 0, 0], ["Ni", "3a", 0, 0, 0.2063], ["Ni", "3a", 0, 0, 0.4924], ["S", "9b", 0.0073, 0.7102, 0.597], ["S", "9b", 0.019, 0.2945, 0.0986], ["O", "9b", 0.0077, 0.799, 0.5413], ["O", "9b", 0.0313, 0.2056, 0.4368], ["O", "9b", 0.0884, 0.2282, 0.0507], ["O", "9b", 0.1029, 0.2555, 0.7585], ["O", "9b", 0.1265, 0.47, 0.8243], ["O", "9b", 0.1589, 0.7032, 0.9273], ["O", "9b", 0.1688, 0.7451, 0.3142], ["O", "9b", 0.1917, 0.7492, 0.612]], "relaxed_in": "r²SCAN+U (U = 2.4 eV on Ni)", "starting_structure": "a calculated one from the Materials Project"}, "ground_state": {"method": "r²SCAN+U", "program": "our DFT code", "energy_above_hull_meV_per_atom": 167, "magnetic_order": "ferrimagnetic"}, "notes_on_the_results": {"notes": ["The basins leave out 5% of the cell, where the density is under 0.001 electrons per bohr³."]}, "run_times": {"this_property": ["Our DFT code, r²SCAN+U single point with Bader charges (33 atoms, 98 k-points, spin-polarised): 93 s on 16 vCPUs (AMD EPYC)."]}}